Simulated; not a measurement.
{"property": "hyperfine couplings of a paramagnetic defect, as ESR and ENDOR would see them", "host": "θ-Al₂O₃", "formula": "Al2O3", "defect": "F on a site of O next to N on a site of O", "symbol": "F_O–N_O", "charge": 1, "spin_S": "1/2", "lies_on": "site 1 of O's 3 kinds (3 Al at a mean 1.83 Å in the crystal) and site 3 of O's 3 kinds (3 Al at a mean 1.79 Å in the crystal)", "method": "Every coupling is calculated by DFT, and not measured, in the plane-wave PAW program VASP 6.6.1 (a patched build), with the tensors as in Szász, Hornos, Marsman and Gali (Phys. Rev. B 88, 075202). Each is under its method's name: the screened hybrid HSE06; DD-PBE0, an unscreened hybrid with a share of 1/ε∞ = 0.332 of exact exchange (with ε∞ from r²SCAN in our DFT code); the meta-GGA r²SCAN; or the GGA PBEsol. With less exact exchange a trapped carrier tends to spread further. The cell has 190 sites, on r²SCAN's lattice from our DFT code, with the Γ point alone, a cutoff of 400 eV and the PAW files Al_GW, F, N and O. The starting structure and the spin came from an earlier search over sites, shapes and spins, in r²SCAN and HSE06 in our DFT code. HSE06 relaxed it at that spin, aiming at forces under 0.05 eV/Å. Each method was then made self-consistent at that one structure and spin, from HSE06's orbitals. The contact term includes VASP's perturbative term for the core's polarisation at F, N and O, which VASP finds with a GGA's potential in every method. It leaves out the frozen core's polarisation at Al. The calculation is scalar-relativistic, with no spin–orbit coupling, and so has no g shift and no orbital term. It has no vibrations either. Nuclear spins, moments and abundances are from EasySpin's table, after Stone (IAEA INDC(NDS)-0658 and 0650).", "lab_check": "For nuclei other than transition-metal guests' own, the method passed its check against 73 measured couplings of 45 centres: HSE06's median error in a coupling's size was 7%, with 65 within 30%. DD-PBE0's was 7%, r²SCAN's 10% and PBEsol's 19%. HSE06's median error in 16 measured quadrupole couplings' sizes was 8%, and 58 of 71 centres had the point group of their source's model. Signs weren't checked, and many of the measured values were read from abstracts or from others' tables. Another 8 measured centres have no finished calculation.", "known_error": "In tests in HSE06 on a few centres, the largest coupling of the atom with the most spin changed by up to 7% in a cell twice as large (5 centres, in SiC, AlN, Si₃N₄ and HfO₂), by up to 3% with a higher cutoff and finer grids (9 centres), and by under 1% when relaxed further (10). In the first two of those tests, weaker couplings changed by up to 11% and 6%. All of those were at the Γ point. For five more centres in smaller cells of InGaZnO₄, In₂O₃ and ZnO, three of them at a mean-value point, the higher cutoff and finer grids changed none by over 4%. In narrower gaps the spin reaches further, and the errors are larger: for Se⁺ in Si, in PBEsol, 512 sites on a mesh changed the nearest Si's coupling by about 20%, and a weaker one by over a factor of two. Each PAW file was tested on a few small radicals or free ions, against all-electron X2C in PySCF in the same functional, with the coupling's operator by our own code. Each isotope below has VASP's error in a for the worst test with s-like spin, and for the worst with pure p or d spin, whose a comes from polarisation alone, where there was such a test. Those errors are percentages of the all-electron HSE06 value, and a positive one lies on the side away from zero. With p or d spin, much of r²SCAN's and PBEsol's difference from HSE06 in a is this error in the core's treatment, so b and the atoms' spins compare the functionals more fairly. The field gradients weren't tested in that way. Quadrupole couplings of B, Zn, Ga, Ge and In may be somewhat off. Searching 61 defects again, with three times the random moves, found a lower state at 7 of their 183 stable charges (4%).", "definitions": "Couplings are for H = S·A·I, with the state's whole spin S, and include the sign of the isotope's magnetic moment. The isotropic part a is the contact term. The axial part b is half of the dipolar principal value of largest size, so an axial tensor has a + 2b along its axis and a − b across it. At g = 2, 28.0 MHz splits a line by 1 mT. Vzz is the electric field gradient's principal value of largest size, and η is |Vxx − Vyy|/|Vzz|. In the methods other than HSE06, b and Vzz are from the principal values whose axes lie nearest to HSE06's. An atom's spin is the net spin, in electrons, of all the space that is nearer to it than to any other atom, so a vacancy's is shared among its neighbours. The parts by angular momentum are those within its PAW sphere, which misses much of a diffuse orbital and can take in some of a neighbour's. Places are in Å from the defect's middle. They and the axes are in the Cartesian frame of the primitive cell below. A small v is a vacancy.", "notes": ["The quadrupole coupling of Al may be somewhat too small, through its PAW file."], "structure_in_HSE06": {"in_words": "One F lies on a 3-fold site of O, with 3 Al at 1.80 to 2.17 Å. One N lies on a 3-fold site of O, with 3 Al at 1.83 to 1.88 Å. Those two atoms are 2.79 Å apart.", "atoms_as_element_x_y_z_spin": ["F -1.08 0.74 0.47 0.00", "N 1.08 -0.74 -0.47 0.85", "Al -0.59 0.71 2.20 0.00", "Al 2.10 0.75 -0.17 0.00", "Al 2.09 -2.26 -0.18 0.00", "Al -0.74 -0.89 -0.92 0.00", "Al -0.69 2.27 -0.90 0.00", "O -0.58 0.71 -2.10 0.00", "O 1.63 -0.76 -3.02 0.06"]}, "spin_on_all_atoms_by_element": {"HSE06": {"Al": 0.01, "F": 0.0, "N": 0.85, "O": 0.14}, "DD-PBE0": {"Al": 0.0, "F": 0.0, "N": 0.87, "O": 0.13}, "r²SCAN": {"Al": 0.0, "F": 0.0, "N": 0.84, "O": 0.16}, "PBEsol": {"Al": 0.01, "F": 0.0, "N": 0.78, "O": 0.21}}, "isotopes": {"¹⁴N": {"I": "1", "γ/2π_MHz/T": 3.078, "Q_barn": 0.02044, "natural_abundance_percent": 99.632, "tests_on_radicals": {"with s-like spin": {"all_electron_a_in_HSE06_MHz": 127, "VASP's_error_percent": {"HSE06": 2, "r²SCAN": 13, "PBEsol": 5}}, "with pure p spin": {"all_electron_a_in_HSE06_MHz": 26.2, "VASP's_error_percent": {"HSE06": 6, "r²SCAN": 67, "PBEsol": 22}}, "VASP's_error_in_b_in_HSE06_percent": 3}}, "¹⁹F": {"I": "1/2", "γ/2π_MHz/T": 40.078, "natural_abundance_percent": 100.0, "tests_on_radicals": {"with s-like spin": {"all_electron_a_in_HSE06_MHz": 999, "VASP's_error_percent": {"HSE06": -1, "r²SCAN": 7, "PBEsol": 0}}, "with pure p spin": {"all_electron_a_in_HSE06_MHz": 153, "VASP's_error_percent": {"HSE06": 32, "r²SCAN": 205, "PBEsol": 59}}, "VASP's_error_in_b_in_HSE06_percent": 1}}, "¹⁷O": {"I": "5/2", "γ/2π_MHz/T": -5.774, "Q_barn": -0.0256, "natural_abundance_percent": 0.038, "tests_on_radicals": {"with s-like spin": {"all_electron_a_in_HSE06_MHz": -275, "VASP's_error_percent": {"HSE06": 3, "r²SCAN": 15, "PBEsol": 6}}, "with pure p spin": {"all_electron_a_in_HSE06_MHz": -58.8, "VASP's_error_percent": {"HSE06": 5, "r²SCAN": 69, "PBEsol": 19}}, "VASP's_error_in_b_in_HSE06_percent": 2}}, "²⁷Al": {"I": "5/2", "γ/2π_MHz/T": 11.103, "Q_barn": 0.1466, "natural_abundance_percent": 100.0, "tests_on_radicals": {"with s-like spin": {"all_electron_a_in_HSE06_MHz": 640, "VASP's_error_percent": {"HSE06": -1, "r²SCAN": -5, "PBEsol": 0}}, "with pure p spin": {"all_electron_a_in_HSE06_MHz": -118, "VASP's_error_percent": {"HSE06": 4, "r²SCAN": 11, "PBEsol": -4}}, "VASP's_error_in_b_in_HSE06_percent": 0}}}, "about_the_shells": "No symmetry was imposed on the runs. The approximate point group has those of the crystal's operations that keep the nearby atoms within 0.07 Å (0.2 Å in a flexible network, if its bonds match), and the main spins and their couplings within 15%, in HSE06 or on a mesh if one was run. Spins and tensors are averaged over it, since the supercell and its k-point often have less symmetry than the defect. Where they split like nuclei by more than that, the group found is too low. A shell is the nuclei of one element that lie about as far from the defect's middle and whose principal values match within about 5% of the largest, by symmetry or by chance. Its values are their mean, and its place, neighbours and axis are those of one of them. Only the defect's own atoms, those with the most spin and the most strongly coupled are given, and none that lies nearly as close to the defect's image in the next cell. The values are for one frozen structure, whose spin can be gathered on fewer atoms than ESR finds. A real centre that hops or tunnels between like distortions shows their average, and one on another of the host's sites may differ.", "approximate_point_group": "C1", "shells": [{"nucleus": "¹⁴N", "count": 1, "role": "the defect's own and the one with the most spin in HSE06", "place_Å": "1.08 -0.74 -0.47", "neighbours": "3 Al at 1.83 to 1.88 Å", "spin_on_each_atom": {"HSE06": 0.853, "DD-PBE0": 0.867, "r²SCAN": 0.84, "PBEsol": 0.778}, "spin_in_its_sphere_in_HSE06": {"s": 0.02, "p": 0.547}, "isotropic_a_MHz": {"HSE06": 24.1, "DD-PBE0": 26.0, "r²SCAN": 48.5, "PBEsol": 18.4}, "core's_part_of_a_in_HSE06_MHz": -39.4, "axial_b_MHz": {"HSE06": 40.0, "DD-PBE0": 40.4, "r²SCAN": 39.9, "PBEsol": 36.4}, "principal_values_in_HSE06_MHz": [104, -16.0, -15.8], "axis_of_b_in_HSE06": "-0.24 -0.04 0.97", "quadrupole_coupling_eQVzz/h_MHz": {"HSE06": 5.55, "DD-PBE0": 5.62, "r²SCAN": 5.45, "PBEsol": 5.05}, "η_in_HSE06": 0.13}, {"nucleus": "¹⁹F", "count": 1, "role": "the defect's own", "place_Å": "-1.08 0.74 0.47", "from_the_nearest_atom_with_the_most_spin_Å": 2.79, "neighbours": "2 Al at 1.80 to 2.09 Å", "spin_on_each_atom": {"HSE06": 0.003, "DD-PBE0": 0.003, "r²SCAN": 0.003, "PBEsol": 0.004}, "spin_in_its_sphere_in_HSE06": {"p": 0.002}, "isotropic_a_MHz": {"HSE06": 6.45, "DD-PBE0": 6.97, "r²SCAN": 5.83, "PBEsol": 3.73}, "core's_part_of_a_in_HSE06_MHz": -3.25, "axial_b_MHz": {"HSE06": 7.69, "DD-PBE0": 7.57, "r²SCAN": 7.86, "PBEsol": 7.84}, "principal_values_in_HSE06_MHz": [21.8, -1.26, -1.22], "axis_of_b_in_HSE06": "0.79 -0.54 -0.28"}, {"nucleus": "¹⁷O", "count": 1, "place_Å": "1.63 -0.76 -3.03", "from_the_nearest_atom_with_the_most_spin_Å": 2.62, "neighbours": "3 Al at 1.76 to 1.90 Å", "spin_on_each_atom": {"HSE06": 0.056, "DD-PBE0": 0.051, "r²SCAN": 0.063, "PBEsol": 0.082}, "spin_in_its_sphere_in_HSE06": {"s": 0.003, "p": 0.047}, "isotropic_a_MHz": {"HSE06": -22.0, "DD-PBE0": -22.8, "r²SCAN": -25.0, "PBEsol": -18.8}, "core's_part_of_a_in_HSE06_MHz": 7.75, "axial_b_MHz": {"HSE06": -9.79, "DD-PBE0": -9.05, "r²SCAN": -11.1, "PBEsol": -13.5}, "principal_values_in_HSE06_MHz": [-41.5, -12.2, -12.1], "axis_of_b_in_HSE06": "-0.22 0.00 0.97", "quadrupole_coupling_eQVzz/h_MHz": {"HSE06": 2.99, "DD-PBE0": 3.1, "r²SCAN": 2.74, "PBEsol": 2.32}, "η_in_HSE06": 0.37}, {"nucleus": "²⁷Al", "count": 1, "place_Å": "-0.74 -0.89 -0.92", "from_the_nearest_atom_with_the_most_spin_Å": 1.88, "neighbours": "4 O at 1.86 to 1.99 Å and 1 N at 1.88 Å", "spin_on_each_atom": {"HSE06": 0.0, "DD-PBE0": 0.0, "r²SCAN": -0.002, "PBEsol": 0.001}, "spin_in_its_sphere_in_HSE06": {"s": -0.004, "p": -0.004, "d": 0.002}, "isotropic_a_MHz": {"HSE06": -33.4, "DD-PBE0": -34.7, "r²SCAN": -35.1, "PBEsol": -30.3}, "axial_b_MHz": {"HSE06": -0.68, "DD-PBE0": -0.66, "r²SCAN": -0.55, "PBEsol": -0.69}, "principal_values_in_HSE06_MHz": [-34.8, -33.3, -32.2], "quadrupole_coupling_eQVzz/h_MHz": {"HSE06": -12.0, "DD-PBE0": -12.0, "r²SCAN": -11.7, "PBEsol": -11.8}, "η_in_HSE06": 0.96}, {"nucleus": "²⁷Al", "count": 1, "place_Å": "2.10 0.75 -0.17", "from_the_nearest_atom_with_the_most_spin_Å": 1.83, "neighbours": "3 O at 1.75 to 1.79 Å and 1 N at 1.83 Å", "spin_on_each_atom": {"HSE06": 0.004, "DD-PBE0": 0.004, "r²SCAN": 0.002, "PBEsol": 0.005}, "spin_in_its_sphere_in_HSE06": {"s": -0.004, "p": -0.004, "d": 0.004}, "isotropic_a_MHz": {"HSE06": -32.9, "DD-PBE0": -34.3, "r²SCAN": -35.0, "PBEsol": -29.0}, "axial_b_MHz": {"HSE06": -0.81, "DD-PBE0": -0.78, "r²SCAN": -0.65, "PBEsol": -0.86}, "principal_values_in_HSE06_MHz": [-34.5, -32.5, -31.7], "axis_of_b_in_HSE06": "0.76 -0.63 0.16", "quadrupole_coupling_eQVzz/h_MHz": {"HSE06": 5.23, "DD-PBE0": 5.25, "r²SCAN": 5.11, "PBEsol": 5.24}, "η_in_HSE06": 0.63}, {"nucleus": "²⁷Al", "count": 1, "place_Å": "2.09 -2.26 -0.18", "from_the_nearest_atom_with_the_most_spin_Å": 1.84, "neighbours": "3 O at 1.75 to 1.79 Å and 1 N at 1.84 Å", "spin_on_each_atom": {"HSE06": 0.003, "DD-PBE0": 0.003, "r²SCAN": 0.001, "PBEsol": 0.004}, "spin_in_its_sphere_in_HSE06": {"s": -0.004, "p": -0.004, "d": 0.004}, "isotropic_a_MHz": {"HSE06": -32.6, "DD-PBE0": -33.9, "r²SCAN": -34.7, "PBEsol": -29.2}, "axial_b_MHz": {"HSE06": 0.78, "DD-PBE0": 0.75, "r²SCAN": 0.65, "PBEsol": 0.81}, "principal_values_in_HSE06_MHz": [-34.1, -32.6, -31.0], "quadrupole_coupling_eQVzz/h_MHz": {"HSE06": 5.23, "DD-PBE0": 5.24, "r²SCAN": 5.05, "PBEsol": 5.2}, "η_in_HSE06": 0.39}, {"nucleus": "¹⁷O", "count": 1, "place_Å": "0.31 -0.76 2.27", "from_the_nearest_atom_with_the_most_spin_Å": 2.84, "neighbours": "3 Al at 1.73 to 1.90 Å", "spin_on_each_atom": {"HSE06": 0.025, "DD-PBE0": 0.023, "r²SCAN": 0.028, "PBEsol": 0.035}, "spin_in_its_sphere_in_HSE06": {"s": 0.001, "p": 0.02}, "isotropic_a_MHz": {"HSE06": -5.94, "DD-PBE0": -6.5, "r²SCAN": -7.03, "PBEsol": -3.77}, "core's_part_of_a_in_HSE06_MHz": 3.38, "axial_b_MHz": {"HSE06": -4.42, "DD-PBE0": -4.19, "r²SCAN": -5.08, "PBEsol": -5.73}, "principal_values_in_HSE06_MHz": [-14.8, -1.53, -1.49], "axis_of_b_in_HSE06": "-0.21 -0.04 0.98", "quadrupole_coupling_eQVzz/h_MHz": {"HSE06": 3.62, "DD-PBE0": 3.65, "r²SCAN": 3.43, "PBEsol": 3.27}, "η_in_HSE06": 0.29}, {"nucleus": "¹⁷O", "count": 1, "place_Å": "-1.06 -2.22 0.32", "from_the_nearest_atom_with_the_most_spin_Å": 2.72, "neighbours": "3 Al at 1.76 to 1.89 Å", "spin_on_each_atom": {"HSE06": 0.013, "DD-PBE0": 0.012, "r²SCAN": 0.016, "PBEsol": 0.021}, "spin_in_its_sphere_in_HSE06": {"p": 0.012}, "isotropic_a_MHz": {"HSE06": -2.29, "DD-PBE0": -2.52, "r²SCAN": -2.65, "PBEsol": -1.24}, "core's_part_of_a_in_HSE06_MHz": 1.97, "axial_b_MHz": {"HSE06": -2.78, "DD-PBE0": -2.58, "r²SCAN": -3.2, "PBEsol": -3.8}, "principal_values_in_HSE06_MHz": [-7.85, 0.51, 0.48], "axis_of_b_in_HSE06": "0.85 0.52 -0.10", "quadrupole_coupling_eQVzz/h_MHz": {"HSE06": 3.31, "DD-PBE0": 3.34, "r²SCAN": 3.14, "PBEsol": 3.0}, "η_in_HSE06": 0.15}], "agreement_between_methods": {"about": "Each is against HSE06. The overlap is 1 − Σ|s − s′|/Σ(|s| + |s′|) over all atoms, and is 1 where their spins are the same. The counts and the mean are over the shells above that have a principal value of 5 MHz or more in HSE06, and the mean is of the changes' sizes, in the principal value whose axis lies nearest to that of HSE06's largest.", "DD-PBE0": {"overlap_of_the_atoms'_spins": 0.99, "shells_with_the_same_sign_of_a": "8 of 8", "same_strongest_shell": true, "mean_change_in_the_largest_principal_value_percent": 2}, "r²SCAN": {"overlap_of_the_atoms'_spins": 0.98, "shells_with_the_same_sign_of_a": "8 of 8", "same_strongest_shell": true, "mean_change_in_the_largest_principal_value_percent": 11}, "PBEsol": {"overlap_of_the_atoms'_spins": 0.93, "shells_with_the_same_sign_of_a": "8 of 8", "same_strongest_shell": true, "mean_change_in_the_largest_principal_value_percent": 10}}, "host_crystal": {"space_group": "C2/m", "primitive_cell_Å": ["0.0000 2.9100 0.0000", "-1.3533 0.0000 5.4554", "5.9045 -1.4550 -0.0128"], "supercell_matrix": [[4, -1, 0], [1, -1, -2], [3, 2, 1]], "nearest_image_Å": 12.9}, "run_times": ["a rough start in PBEsol or PBEsol+U, an HSE06 relaxation, and the couplings in HSE06 and then in the three other methods, in VASP (190 atoms): 3,981 s on 16 vCPUs (AMD EPYC)."]}